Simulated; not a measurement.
{"formula": "MgCr3O(PO4)3", "space_group": "P2_1/m", "property": "band gap and magnetic moments under pressure", "method": {"name": "r²SCAN+U (U = 1 eV on Cr), from cells of slightly less and more volume with the shape and atoms relaxed, at 0 K", "program": "dft", "known_error": "In our tests of r²SCAN on nine mostly stiff crystals without moments, the gap's dE/d ln V was on average 1.0 eV from the measured one and its dE/dP 7 meV per GPa, though a soft crystal's error per GPa can be many times that, and those tests say nothing of a magnet's slopes."}, "notes": ["The remaining notes are on the crystal's structure and ground state.", "In our tests on oxides, the gap in r²SCAN with a U missed measured ones by 0.5 eV on average, and was about as often too wide as too narrow.", "r²SCAN+U can choose the wrong magnetic order, or give one to a crystal that really has none."], "caution": "Some of these results are doubtful; see the notes after them.", "values": {"gap_slope_with_pressure_meV_per_GPa": null, "gap_slope_with_log_volume_eV": null, "least_direct_gap_slope_with_log_volume_eV": null, "log_moment_slope_with_log_volume": 0.05, "hydrostatic_bulk_modulus_GPa": 73.9}, "structure": {"cell": {"a": 7.313, "b": 6.228, "c": 10.206, "beta": 100.24}, "sites": [["Mg", "2e", 0.3683, 0.25, 0.8378], ["Cr", "2a", 0, 0, 0], ["Cr", "2e", 0.3622, 0.25, 0.2016], ["Cr", "2e", 0.7677, 0.25, 0.4417], ["P", "2e", 0.2132, 0.25, 0.4871], ["P", "2e", 0.6885, 0.25, 0.1167], ["P", "2e", 0.7284, 0.25, 0.767], ["O", "2e", 0.0135, 0.25, 0.4088], ["O", "2e", 0.1206, 0.25, 0.0981], ["O", "2e", 0.3464, 0.25, 0.3869], ["O", "2e", 0.4911, 0.25, 0.0328], ["O", "2e", 0.6428, 0.25, 0.2577], ["O", "2e", 0.7892, 0.25, 0.6345], ["O", "2e", 0.9062, 0.25, 0.8785], ["O", "4f", 0.2111, 0.5377, 0.901], ["O", "4f", 0.2552, 0.0578, 0.582], ["O", "4f", 0.3965, 0.5627, 0.2056]], "relaxed_in": "r²SCAN+U (U = 1 eV on Cr)", "starting_structure": "a guess, made by putting other elements into a known structure and scaling its cell"}, "ground_state": {"method": "r²SCAN+U", "program": "dft", "energy_above_hull_meV_per_atom": 66, "band_gap_eV": 1.83, "magnetic_order": "ferrimagnetic", "kind_of_order_is_decided_in_this_method": false}, "notes_on_the_results": {"notes": ["With 2% less and more volume (steps of 0.02 in ln V), and the shape and atoms relaxed, in the same magnetic order, the pressure changes by +1.51 and −1.45 GPa, which is a bulk modulus of 73.9 GPa. Each 1% of volume changes a by 0.24%, b by 0.12% and c by 0.64%, and the angles too.", "The r²SCAN+U gap changes by −109 meV when squeezed and by +72 meV when stretched. Those make no single slope. The squeezed side alone gives a dE/d ln V of 5.47 eV and the stretched side 3.58, and neither counts as a result.", "The least direct gap changes by −107 meV when squeezed and by +69 meV when stretched. Those make no single slope. The squeezed side alone gives a dE/d ln V of 5.36 eV and the stretched side 3.46, and neither counts as a result.", "The integral of the spin density's size, which is 0.46 μB per atom, changes by −0.10% when squeezed and by +0.11% when stretched, so d ln m/d ln V is 0.05. The net moment doesn't change.", "Its elastic constants didn't settle whether the structure is mechanically stable, and these results are for it with its symmetry kept.", "The remaining notes are on the crystal's structure and ground state.", "The magnetic order is undecided, since the lowest states are too close to rank with confidence.", "The gap depends on the order: in r²SCAN+U and on the same k-points, another state, with opposed spins and no net moment, has a gap that is 0.42 eV wider."]}, "run_times": {"this_property": ["r²SCAN+U relaxation in a fixed cell, 7 runs (40 atoms, 80 k-points, spin-polarised): from 91 s (4 steps) to 8.4 min (6 steps) on 16 vCPUs, summing to 31 min.", "r²SCAN+U single point with band energies, 3 runs (40 atoms, 80 k-points, spin-polarised): from 72 s (bands at 37 k-points) to 2.1 min (bands at 36 k-points) on 16 vCPUs (Intel Xeon), summing to 5.0 min.", "Together these used 9.7 vCPU-hours."]}}